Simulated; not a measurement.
{"formula": "CaAu8Zn2", "space_group": "C2/m", "property": "Bader charges", "method": {"name": "r²SCAN, with Bader's analysis of the density", "program": "our DFT code", "known_error": "In our tests on over 100 crystals, our DFT code's and VASP's mean charges of an element differed by 0.01 e in the median, and by about 0.3 e at most, in perchlorates, where our DFT code's match a calculation with all the electrons."}, "notes": ["Sites are numbered by element in the order of the structure's list, and are given only where an element's atoms differ by 0.05 e or more.", "A Bader charge is not an oxidation state: in a salt it's usually smaller, and in an alloy it also counts how the atoms share the space.", "Our own script averages the atoms' charges, and gives any maximum of the density on a bond between two like atoms of a non-metal or metalloid to those atoms.", "Electrons between the atoms, as in an electride, count as an atom's unless the density has a maximum there.", "The values leave out spin–orbit coupling."], "values": {"mean_charges_e": {"Ca": 1.41, "Au": -0.34, "Zn": 0.67}, "charges_of_unlike_sites_e": {"Au1": -0.3, "Au2": -0.3, "Au3": -0.43, "Au4": -0.34}, "mean_basin_volumes_Å3": {"Ca": 11.8, "Au": 20.1, "Zn": 11.2}}, "structure": {"cell": {"a": 15.179, "b": 3.953, "c": 6.933, "beta": 110.38}, "sites": [["Ca", "2a", 0, 0, 0], ["Au", "4i", 0.1031, 0, 0.4644], ["Au", "4i", 0.1791, 0, 0.9246], ["Au", "4i", 0.341, 0, 0.7618], ["Au", "4i", 0.4568, 0, 0.2815], ["Zn", "4i", 0.2854, 0, 0.3316]], "relaxed_in": "r²SCAN", "starting_structure": "a calculated one from the Alexandria database"}, "ground_state": {"method": "r²SCAN", "program": "our DFT code", "energy_above_hull_meV_per_atom": 39, "magnetic_order": "none"}, "run_times": {"this_property": ["Our DFT code, r²SCAN single point with Bader charges (11 atoms, 450 k-points): 17 s on 16 vCPUs (AMD EPYC)."]}}